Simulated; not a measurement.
{"formula": "Tl2SrSnCl6", "space_group": "R3", "property": "electric field gradients and quadrupole couplings", "method": {"name": "r²SCAN+rVV10", "program": "dft", "known_error": "In our tests on 74 crystals, 83 quadrupole couplings of various elements lay typically 10% from the measured ones, and within 25% four times in five, though small ones can be far off."}, "notes": ["The gradients are for atoms at rest. Vzz is the tensor's principal value of largest size. A coupling is the size of eQVzz/h, for the isotope's tabulated quadrupole moment Q (Stone, IAEA, INDC(NDS)-0833, 2021). A site's number counts its element's sites in the structure's order.", "Spin–orbit coupling is left out, which can move the gradients at and beside Tl and Sn. In our tests it moved some heavy elements' by next to nothing, and Bi's in Bi₂Se₃ by over half.", "We haven't compared a gradient at Tl1 and Tl2 with measurement, so the known error doesn't cover it.", "The remaining notes are on the crystal's structure and ground state.", "Without spin–orbit coupling, the gap in r²SCAN+rVV10 of a halide of Tl or Pb is typically about 10% too narrow.", "With spin–orbit coupling a gap in r²SCAN+rVV10 is usually too narrow, so it needn't be nearer the real one than the gap without."], "caution": "The crystal's structure or ground state is in some doubt; see the notes after the results.", "values": {"sites": {"Tl1": {"Vzz_1e21_V_per_m2": 0.076, "asymmetry": 0.0}, "Tl2": {"Vzz_1e21_V_per_m2": 5.82, "asymmetry": 0.0}, "Sr": {"Vzz_1e21_V_per_m2": 1.86, "asymmetry": 0.0, "isotope": "87Sr", "quadrupole_coupling_size_MHz": 13.7, "highest_NQR_line_MHz": 2.29}, "Sn": {"Vzz_1e21_V_per_m2": -0.33, "asymmetry": 0.0}, "Cl1": {"Vzz_1e21_V_per_m2": 2.97, "asymmetry": 0.49, "Vzz_axis": "towards a neighbouring Sn", "isotope": "35Cl", "quadrupole_coupling_size_MHz": 5.87, "highest_NQR_line_MHz": 3.05}, "Cl2": {"Vzz_1e21_V_per_m2": 6.47, "asymmetry": 0.12, "Vzz_axis": "towards a neighbouring Sn", "isotope": "35Cl", "quadrupole_coupling_size_MHz": 12.8, "highest_NQR_line_MHz": 6.41}}}, "structure": {"cell": {"a": 7.859, "c": 17.593}, "sites": [["Tl", "3a", 0, 0, 0], ["Tl", "3a", 0, 0, 0.5004], ["Sr", "3a", 0, 0, 0.2378], ["Sn", "3a", 0, 0, 0.7377], ["Cl", "9b", 0.0777, 0.3748, 0.7984], ["Cl", "9b", 0.0918, 0.7234, 0.307]], "relaxed_in": "r²SCAN+rVV10", "starting_structure": "a calculated one from the Alexandria database"}, "ground_state": {"method": "r²SCAN+rVV10", "program": "dft", "energy_above_hull_meV_per_atom": 69, "magnetic_order": "none"}, "notes_on_the_results": {"notes": ["By Löwdin's projections, Cl1's p orbital along the axis of Vzz holds 1.78 electrons, and the two across it 1.84 each on average; Cl2's p orbital along the axis of Vzz holds 1.74 electrons, and the two across it 1.86 each on average. These counts move charge from anions to cations, so they compare only between sites with like neighbours, and to about 0.03 electron. In our tests an imbalance of under 0.2 electron followed the gradient poorly.", "The remaining notes are on the crystal's structure and ground state.", "The crystal's relaxation moved far from the starting structure."]}, "run_times": {"this_property": ["r²SCAN+rVV10 single point with electric field gradients (10 atoms, 5×5×5 k-mesh): 37 s on 4 vCPUs (Intel Xeon).", "r²SCAN+rVV10 single point (10 atoms, 5×5×5 k-mesh): 28 s on 4 vCPUs (Intel Xeon).", "Together these used 4.3 vCPU-minutes."]}}